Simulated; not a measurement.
{"formula": "K2Tl3NpS6", "space_group": "C2/m", "property": "orbital make-up of the electronic states", "method": {"name": "r²SCAN+rVV10, with Löwdin's projections of the states", "program": "our DFT code", "known_error": "In our tests on 61 crystals, our DFT code and VASP agreed within 0.05 eV on a centre and 1 point on a share nine times in ten, but another choice of orbitals often changes a share by 10 to 60% of itself, and typically moves a centre by 0.1 eV, or by 0.3 for an early metal's d and 0.7 for a metal's p."}, "notes": ["Our DFT code projects the states on free atoms' orbitals, made orthogonal by Löwdin's method, and our own script averages over energy, so counts and shares are approximate.", "A shell's centre is the mean energy of the middle 80% of its filled states, over all its element's atoms, and its marks are the means around their 10% and 90% points. Its count includes its share of the bonds, so a formally empty shell has one too.", "Energies are from the valence-band top, and states are counted down to −12 eV, or −17 for K 3p, Tl 6s, Tl 6p, Np 6d and S 3p. A shell may have gaps between its marks, so its centre is a mean and needn't be a level. Weight in a distant band can pull a mark far out, and the centre too.", "In reality the 5f states of Np are much changed by spin–orbit coupling and by correlation, which are left out, so their figures are only a rough guide.", "The shares of the highest filled and the lowest empty state are means over any states that are degenerate with them. Those within 0.3 eV can differ, since a flatter band nearby can outweigh that state.", "The rest of the states lies in shells that aren't named, such as most elements' outer s, or in no orbital, as between the atoms. Most metals' empty p shells aren't projected on, so their neighbours' counts and shares take in part of that weight.", "The d shell of Np is wide enough to take in part of the neighbours' states, so its weight in the filled states can be too high.", "These states are calculated without spin–orbit coupling, which would split Tl 6p.", "The remaining notes are on the crystal's structure and ground state.", "Without spin–orbit coupling, a narrow gap in r²SCAN+rVV10 of a compound of Sb, Te, Hg or Tl can be too wide as well as too narrow.", "With spin–orbit coupling a gap in r²SCAN+rVV10 is usually too narrow, so it needn't be nearer the real one than the gap without."], "values": {"filled_shells": {"K 3p": {"electrons_per_atom": 6.0, "centre_eV": -12.68, "lower_mark_eV": -12.8, "upper_mark_eV": -12.1}, "Tl 6s": {"electrons_per_atom": 1.8, "centre_eV": -3.69, "lower_mark_eV": -5.0, "upper_mark_eV": -0.3}, "Tl 6p": {"electrons_per_atom": 1.0, "centre_eV": null, "lower_mark_eV": null, "upper_mark_eV": -0.7}, "Np 6d": {"electrons_per_atom": 3.0, "centre_eV": null, "lower_mark_eV": null, "upper_mark_eV": -0.9}, "Np 5f": {"electrons_per_atom": 3.9, "centre_eV": -0.93, "lower_mark_eV": -1.8, "upper_mark_eV": -0.2}, "S 3p": {"electrons_per_atom": 4.5, "centre_eV": -1.49, "lower_mark_eV": -3.4, "upper_mark_eV": -0.3}}, "shares_within_0.3_eV_of_the_valence_band_top_percent": {"S 3p": 60, "Np 5f": 20, "Tl 6s": 14, "Tl 6p": 2, "Np 6d": 1, "the rest": 2}, "shares_within_0.3_eV_of_the_conduction_band_bottom_percent": {"Np 5f": 99}, "shares_of_the_highest_filled_state_percent": {"S 3p": 42, "Np 5f": 32, "Tl 6s": 22, "Tl 6p": 2, "the rest": 2}, "shares_of_the_lowest_empty_state_percent": {"Np 5f": 99, "Tl 6p": 1}}, "structure": {"cell": {"a": 7.552, "b": 12.926, "c": 7.268, "beta": 109.33}, "sites": [["K", "4g", 0, 0.1651, 0], ["Tl", "2c", 0, 0, 0.5], ["Tl", "4h", 0, 0.3343, 0.5], ["Np", "2b", 0, 0.5, 0], ["S", "4i", 0.3036, 0, 0.2267], ["S", "8j", 0.2056, 0.3653, 0.2091]], "relaxed_in": "r²SCAN+rVV10", "starting_structure": "a calculated one from the Alexandria database"}, "ground_state": {"method": "r²SCAN+rVV10", "program": "our DFT code", "energy_above_hull_meV_per_atom": 137, "magnetic_order": "none"}, "notes_on_the_results": {"notes": ["Part of Tl 6p lies far down, among the s bands, which pull its lower mark down to −11.5 eV, and can pull its centre too, which comes out at −3.55 eV, so neither is given as a value.", "Part of Np 6d lies far down, among the s bands, which pull its lower mark down to −11.7 eV, and can pull its centre too, which comes out at −4.32 eV, so neither is given as a value.", "The highest energy at which K 3p holds most of the states is −12.52 eV, and the next band begins 0.30 eV above that."]}, "run_times": {"this_property": ["Our DFT code, r²SCAN+rVV10 single point with density of states (12 atoms, 5×5×5 k-mesh, 648-point k-mesh for the density of states): 43 s on 16 vCPUs (Intel Xeon)."]}}